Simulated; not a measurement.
{"formula": "C22H32N6O6", "space_group": "P-1", "property": "relaxed structure and formation energy", "method": {"name": "r²SCAN+rVV10", "program": "dft", "known_error": "On molecular and organic crystals with hydrogen in our tests, none with a Hubbard U, it put 14 formation energies 0.1 eV per atom below their measured enthalpies, and made volumes 5% too small, on average. Its competing phases and elements may have used any of our builds. Put on one zero, their energies agreed within 0.13 meV per atom in nine of ten, but about one magnetic run in fifty ended in another state."}, "notes": ["The hull is built from a list of measured and predicted phases of these elements, in the same method. Most of those were relaxed by a learned potential and then loosely by DFT, which in a few left the potential's cell as it was.", "The formation energy leaves out zero-point energy, which matters with so much hydrogen, and in our tests those of compounds rich in N–H bonds lay 0.06 to 0.19 eV per atom below their measured enthalpies.", "The cohesive energy is relative to free atoms, and not to free molecules.", "An organic compound can lie far above the hull and still keep, since its bonds change only over high barriers.", "The groups are judged by their atoms' distances, and leave out bonds to metals.", "A label such as C1 counts that element's sites, in the structure's order.", "The formation energy is relative to graphite, H₂ molecules, O₂ molecules and N₂ molecules.", "Our list of phases has no other structure of this formula, so none was compared.", "In a crystal of molecules, the gap in r²SCAN+rVV10 was typically 35 to 45% narrower than by G₀W₀ in our tests."], "values": {"formation_energy_eV_per_atom": -0.27, "energy_above_hull_meV_per_atom": 169, "cohesive_energy_eV_per_atom": 4.67, "band_gap_eV": 3.21, "gap_is_direct": true, "least_direct_gap_eV": 3.21, "density_g_per_cm3": 1.46, "volume_Å3_per_atom": 8.24, "magnetic_order": "none", "covalent_groups_of_non_metals_per_formula_unit": {"C10H18O4": 1, "C6H7N3O": 2}, "dimensions_of_bonding": 0, "is_polar": false, "nearest_neighbours_Å": {"H–N": 1.02, "H–O": 1.04, "C–H": 1.08, "C–O": 1.23, "C–N": 1.33, "C–C": 1.39}, "neighbours": {"C1": "2 O at 1.23 and 1.32 Å (123° apart) and 1 C at 1.50 Å", "C2, C3, C6 and C8": "2 H at 1.10 Å (104 to 107° apart) and 2 C at 1.50 to 1.53 Å (C–C–C 110 to 117°)", "C4 and C7": "1 H at 1.08 Å, 1 N at 1.33 to 1.34 Å and 1 C at 1.39 Å (N–C–C 122 to 123°)", "C5": "1 O at 1.23 Å, 1 N at 1.34 Å and 1 C at 1.50 Å", "C9 and C11": "1 H at 1.08 Å and 2 C at 1.39 Å (C–C–C 119°)", "C10": "3 C (2 at 1.39 and 1 at 1.50 Å)", "H1 and H3": "1 N at 1.02 Å, facing 1 O at 2.05 to 2.14 Å (N–H···O 123 to 164°)", "H2": "1 O at 1.04 Å, facing 1 N at 1.55 Å (O–H···N 177°)", "H4, H6, H7, H8, H9, H10, H11, H12, H13, H14, H15 and H16": "1 C at 1.08 to 1.10 Å", "H5": "1 N at 1.02 Å, facing 1 N at 1.97 Å (N–H···N 150°)", "O1": "1 H at 1.04 Å and 1 C at 1.32 Å", "O2 and O3": "1 C at 1.23 Å", "N1": "2 H at 1.02 Å (106° apart) and 1 N at 1.41 Å", "N2": "1 H at 1.02 Å, 1 C at 1.34 Å and 1 N at 1.41 Å (C–N–N 123°)", "N3": "2 C at 1.33 and 1.34 Å (119° apart)"}, "lowest_mixture_of_other_formulas": [{"formula": "NH3·H2O", "space_group": "Pbca", "share_of_atoms": 0.636, "formation_energy_eV_per_atom": -0.675}, {"formula": "C", "share_of_atoms": 0.326}, {"formula": "CH4", "space_group": "I-43m", "share_of_atoms": 0.038, "formation_energy_eV_per_atom": -0.258, "structure_is_from": "the Materials Project"}], "energy_above_that_mixture_meV_per_atom": 169}, "structure": {"cell": {"a": 6.649, "b": 7.024, "c": 12.278, "alpha": 105.99, "beta": 94.53, "gamma": 96.74}, "sites": [["C", "2i", 0.0435, 0.1464, 0.1675], ["C", "2i", 0.2073, 0.0469, 0.1065], ["C", "2i", 0.2098, 0.828, 0.1001], ["C", "2i", 0.2585, 0.3111, 0.7226], ["C", "2i", 0.2733, 0.7739, 0.4254], ["C", "2i", 0.3912, 0.753, 0.0414], ["C", "2i", 0.3846, 0.611, 0.6946], ["C", "2i", 0.4047, 0.5324, 0.0261], ["C", "2i", 0.416, 0.2207, 0.6727], ["C", "2i", 0.4373, 0.6684, 0.3688], ["C", "2i", 0.4538, 0.4678, 0.3571], ["H", "2i", 0.0409, 0.827, 0.615], ["H", "2i", 0.0667, 0.6029, 0.7898], ["H", "2i", 0.0706, 0.1622, 0.5059], ["H", "2i", 0.0677, 0.7375, 0.0534], ["H", "2i", 0.1529, 0.5192, 0.468], ["H", "2i", 0.1423, 0.2275, 0.7554], ["H", "2i", 0.1967, 0.0689, 0.0214], ["H", "2i", 0.2184, 0.8108, 0.1863], ["H", "2i", 0.2685, 0.4412, 0.9721], ["H", "2i", 0.3527, 0.1367, 0.1488], ["H", "2i", 0.345, 0.3702, 0.3859], ["H", "2i", 0.365, 0.7664, 0.7068], ["H", "2i", 0.3841, 0.7807, 0.9575], ["H", "2i", 0.4002, 0.5008, 0.1085], ["H", "2i", 0.4261, 0.0651, 0.6651], ["H", "2i", 0.4674, 0.1566, 0.9098], ["O", "2i", 0.0535, 0.3357, 0.1703], ["O", "2i", 0.0863, 0.9383, 0.789], ["O", "2i", 0.2545, 0.946, 0.4247], ["N", "2i", 0.0109, 0.2569, 0.4669], ["N", "2i", 0.1533, 0.6688, 0.4782], ["N", "2i", 0.2431, 0.5032, 0.733]], "relaxed_in": "r²SCAN+rVV10", "before_relaxation": {"source": "a measured one from the Crystallography Open Database", "space_group": "P-1", "cell": {"a": 6.894, "b": 7.1, "c": 12.448, "alpha": 104.45, "beta": 92.4, "gamma": 95.11}, "sites": [["C", "2i", 0.0404, 0.1347, 0.17], ["C", "2i", 0.2053, 0.0403, 0.1098], ["C", "2i", 0.2105, 0.8234, 0.1009], ["C", "2i", 0.2696, 0.324, 0.7221], ["C", "2i", 0.2712, 0.7694, 0.4266], ["C", "2i", 0.3892, 0.7496, 0.0417], ["C", "2i", 0.3923, 0.6155, 0.6938], ["C", "2i", 0.407, 0.533, 0.0271], ["C", "2i", 0.4236, 0.2315, 0.6716], ["C", "2i", 0.433, 0.6619, 0.3688], ["C", "2i", 0.4483, 0.4643, 0.3569], ["H", "2i", 0.0314, 0.8418, 0.598], ["H", "2i", 0.068, 0.614, 0.794], ["H", "2i", 0.0842, 0.1953, 0.5011], ["H", "2i", 0.0929, 0.7512, 0.0599], ["H", "2i", 0.1408, 0.531, 0.4654], ["H", "2i", 0.1742, 0.2512, 0.7497], ["H", "2i", 0.1991, 0.0589, 0.0351], ["H", "2i", 0.2146, 0.8013, 0.1747], ["H", "2i", 0.2947, 0.4583, 0.9816], ["H", "2i", 0.3273, 0.1087, 0.1471], ["H", "2i", 0.3538, 0.3873, 0.3824], ["H", "2i", 0.382, 0.7478, 0.7013], ["H", "2i", 0.3848, 0.7762, 0.9689], ["H", "2i", 0.4052, 0.5044, 0.0993], ["H", "2i", 0.43, 0.0989, 0.6651], ["H", "2i", 0.4946, 0.1767, 0.9165], ["O", "2i", 0.0466, 0.3217, 0.1726], ["O", "2i", 0.0836, 0.9484, 0.7873], ["O", "2i", 0.2616, 0.9422, 0.4318], ["N", "2i", 0.0133, 0.2583, 0.4683], ["N", "2i", 0.1444, 0.6641, 0.4715], ["N", "2i", 0.2533, 0.5134, 0.7325]]}}, "measured": ["Measured at 173 K: a = 6.894 Å, b = 7.100 Å, c = 12.448 Å, α = 104.45°, β = 92.40° and γ = 95.11° (Sarcevica et al., Crystal Growth & Design, 2013; COD 4507463). The relaxed volume is 7.3% smaller. In the measured cell, the relaxed fractional coordinates put every atom but H within 0.12 Å of its measured place, and every H within 0.29 Å. A measured place of H is often rough, above all where it was found with X-rays, which hardly see H and put it too near the atom that it is bonded to."], "notes_on_the_results": {"notes": ["DFT reaches this structure both by itself and after a learned potential has taken the relaxation's first steps. No distortion of lower symmetry was looked for, except any that an order of spins or orbitals brings, so the crystal may be unstable against one.", "Its volume ends 7% smaller than in the measured structure from which it began. The calculation leaves out thermal and zero-point expansion.", "The strongest bonds, judged by their lengths, form separate C₁₀H₁₈O₄ and C₆H₇ON₃ groups, and the shortest contact between those is H–N at 1.55 Å. Between atoms other than H it is O–N at 2.60 Å.", "No moments survive from a start with parallel spins.", "The band gap is direct, at the zone-boundary point k = (0, 0, 0.5). Here k is in the reciprocal axes of the conventional cell."]}, "run_times": {"relaxation_and_ground_state": ["The learned potential PET-MAD, first guess at the structure, which DFT may not use (66 atoms): 50 s on 4 vCPUs (AMD EPYC).", "r²SCAN+rVV10 single point, 2 runs (66 atoms, 24 k-points, spin-polarised): 14 to 17 s each on 16 vCPUs (AMD EPYC).", "r²SCAN+rVV10 relaxation, 5 runs (66 atoms): from 9 s (12 k-points, 2 steps) to 32 s (24 k-points, 16 steps) on 16 vCPUs (AMD EPYC), summing to 90 s.", "r²SCAN+rVV10 single point with band energies, 2 runs (66 atoms, 24 k-points): 17 s (bands at 25 k-points) and 43 s (bands at 104 k-points) on 16 vCPUs (AMD EPYC).", "Together these used 52 vCPU-minutes."]}}